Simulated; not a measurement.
{"formula": "ZnInGaTe2S2", "space_group": "P1", "property": "electric field gradients and quadrupole couplings", "method": {"name": "r²SCAN+rVV10", "program": "dft", "known_error": "In our tests on 74 crystals, 83 quadrupole couplings of various elements lay typically 10% from the measured ones, and within 25% four times in five, though small ones can be far off."}, "notes": ["The gradients are for atoms at rest. Vzz is the tensor's principal value of largest size. A coupling is the size of eQVzz/h, for the isotope's tabulated quadrupole moment Q (Stone, IAEA, INDC(NDS)-0833, 2021). A site's number counts its element's sites in the structure's order.", "Spin–orbit coupling is left out, which can move the gradients at and beside In and Te. In our tests it moved some heavy elements' by next to nothing, and Bi's in Bi₂Se₃ by over half.", "The remaining notes are on the crystal's structure and ground state.", "The gap in r²SCAN+rVV10 is typically 20 to 30% too narrow, by our tests."], "caution": "Some of these results are doubtful; see the notes after them.", "values": {"sites": {"Zn": {"Vzz_1e21_V_per_m2": -1.37, "asymmetry": 0.81, "isotope": "67Zn", "quadrupole_coupling_size_MHz": 4.04, "highest_NQR_line_MHz": 1.1}, "In": {"Vzz_1e21_V_per_m2": 1.6, "asymmetry": 0.2, "isotope": "115In", "quadrupole_coupling_size_MHz": 29.9, "highest_NQR_line_MHz": 4.96}, "Ga": {"Vzz_1e21_V_per_m2": -1.32, "asymmetry": 0.59, "Vzz_axis": "at 29° to its shortest bond (to S)", "isotope": "69Ga", "quadrupole_coupling_size_MHz": 5.48, "highest_NQR_line_MHz": 2.89}, "Te1": {"Vzz_1e21_V_per_m2": -30.4, "asymmetry": 0.37}, "Te2": {"Vzz_1e21_V_per_m2": -29.8, "asymmetry": 0.45}, "S1": {"Vzz_1e21_V_per_m2": -9.99, "asymmetry": 0.5, "isotope": "33S", "quadrupole_coupling_size_MHz": 16.8, "highest_NQR_line_MHz": 8.73}, "S2": {"Vzz_1e21_V_per_m2": -9.54, "asymmetry": 0.5, "isotope": "33S", "quadrupole_coupling_size_MHz": 16.0, "highest_NQR_line_MHz": 8.34}}}, "structure": {"cell": {"a": 5.712, "b": 5.912, "c": 6.874, "alpha": 113.44, "beta": 114.57, "gamma": 89.9}, "sites": [["Zn", "1a", 0, 0, 0], ["In", "1a", 0.5074, 0.4567, 0.0169], ["Ga", "1a", 0.7213, 0.2232, 0.5088], ["Te", "1a", 0.1101, 0.6049, 0.7201], ["Te", "1a", 0.9221, 0.8673, 0.2942], ["S", "1a", 0.3679, 0.3305, 0.2645], ["S", "1a", 0.6317, 0.0983, 0.7524]], "relaxed_in": "r²SCAN+rVV10", "starting_structure": "a calculated one from the Open Quantum Materials Database"}, "ground_state": {"method": "r²SCAN+rVV10", "program": "dft", "energy_above_hull_meV_per_atom": 61, "magnetic_order": "none"}, "notes_on_the_results": {"notes": ["By Löwdin's projections, Ga's p orbital along the axis of Vzz holds 0.57 electrons, and the two across it 0.61 each on average. These counts move charge from anions to cations, so they compare only between sites with like neighbours, and to about 0.03 electron. In our tests an imbalance of under 0.2 electron followed the gradient poorly.", "Where the asymmetry is near 1, Vzz's sign and axis say little."]}, "run_times": {"this_property": ["r²SCAN+rVV10 single point with electric field gradients (7 atoms, 240 k-points): 17 s on 16 vCPUs (AMD EPYC).", "r²SCAN+rVV10 single point (7 atoms, 240 k-points): 22 s on 16 vCPUs (AMD EPYC).", "Together these used 10 vCPU-minutes."]}}